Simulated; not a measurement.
{"formula": "Ni5RuPt4", "space_group": "P4/mmm", "property": "plasma frequency and Fermi velocity", "method": {"name": "r²SCAN", "program": "The DFT code and BoltzTraP2 26.3.1", "known_error": "In our tests on 28 metals, its plasma frequencies missed the measured ones by 13% in the median and were mostly too high, most of all in the magnets Fe and FeSn, at 1.7 and 2.6 times the measured."}, "notes": ["BoltzTraP2 interpolated the bands from 1026 irreducible k-points. The sums over the Fermi surface are at 300 K, without spin–orbit coupling. The plasma frequency is Drude's, unscreened. All electrons are taken to have one mean free path λ, which isn't calculated. Correlations that make electrons heavier are left out.", "These are the figures of the magnetic order that is given, and can change much with that order.", "The remaining notes are on the crystal's structure and ground state.", "r²SCAN can give a metal moments that are too large, or that the real one lacks, and can choose the wrong order."], "caution": "The crystal's structure or ground state is in some doubt; see the notes after the results.", "values": {"plasma_frequency_eV": 5.59, "rms_fermi_velocity_1e5_m_per_s": 4.1, "resistivity_times_mean_free_path_1e-16_ohm_m2": 7.46, "lowest_plasma_frequency_eV": 4.24, "highest_plasma_frequency_eV": 6.16, "resistivity_times_mean_free_path_along_best_axis_1e-16_ohm_m2": 6.11, "resistivity_times_mean_free_path_along_worst_axis_1e-16_ohm_m2": 13.4, "spin_polarisation_of_current_percent": 17}, "structure": {"cell": {"a": 2.684, "c": 17.858}, "sites": [["Ni", "1a", 0, 0, 0], ["Ni", "2g", 0, 0, 0.2022], ["Ni", "2g", 0, 0, 0.4055], ["Ru", "1d", 0.5, 0.5, 0.5], ["Pt", "2h", 0.5, 0.5, 0.1014], ["Pt", "2h", 0.5, 0.5, 0.3033]], "relaxed_in": "r²SCAN", "starting_structure": "a calculated one from the Alexandria database"}, "ground_state": {"method": "r²SCAN", "program": "dft", "energy_above_hull_meV_per_atom": 50, "magnetic_order": "ferromagnetic", "kind_of_order_is_decided_in_this_method": false}, "notes_on_the_results": {"notes": ["The plasma frequency is 6.16 eV in the ab plane and 4.24 along c, with a root mean square of 5.59.", "The resistivity times λ is 6.11 × 10⁻¹⁶ Ω m² in the ab plane and 13.4 along c, with a harmonic mean of 7.46.", "The mean plasma frequency is 4.28 eV for the majority spin and 3.60 eV for the minority spin, which add in squares. In these sums the two spins have 0.24 and 0.67 states per eV and atom, with root-mean-square velocities of 6.09 and 3.08 × 10⁵ m/s. With one relaxation time, the current's spin polarisation is 17%, in favour of the majority spin.", "The remaining notes are on the crystal's structure and ground state.", "The magnetic order is undecided, since the lowest states are too close to rank with confidence."]}, "run_times": {"this_property": ["r²SCAN single point with band energies, 10 runs (10 atoms, 676 k-points, spin-polarised): from 18 s (bands at 77 k-points) to 39 s (bands at 320 k-points) on 16 vCPUs (AMD EPYC), summing to 4.8 min.", "BoltzTraP2, band interpolation and Boltzmann transport, 4 runs (10 atoms): from 10 s (34 bands, 77 irreducible k-points) to 29 s (35 bands, 1,026 irreducible k-points) on 4 vCPUs (AMD EPYC), summing to 73 s.", "Together these used 81 vCPU-minutes."]}}